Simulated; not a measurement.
{"material": "Ge/Si₀.₅₉₃₇₅Ge₀.₃₁₂₅Sn₀.₀₉₃₇₅ on Si₀.₈₇₅Sn₀.₁₂₅(001)", "family": "junctions of silicon, germanium and tin", "design": {"substrate": "Si0.875Sn0.125", "face": "001", "first": "Ge", "second": "Si0.59375Ge0.3125Sn0.09375"}, "junction": "Ge/Si₀.₅₉₃₇₅Ge₀.₃₁₂₅Sn₀.₀₉₃₇₅ on Si₀.₈₇₅Sn₀.₁₂₅(001)", "substrate": "Si0.875Sn0.125", "face": "001", "method": "VASP. Each layer is strained to the substrate's lattice and relaxed in r²SCAN+rVV10. Its band edges are HSE06's, plus the shift that spin–orbit coupling gives the valence edge in r²SCAN. A superlattice of the two, relaxed in r²SCAN, lines them up. An alloy's conduction edge is the centre of its lowest unfolded valley. Its valence edge comes from the centre of its cell's three top levels, split again by the standard three-band formula, with its parents' calculated splitting under this strain and the cell's own strength of spin–orbit coupling.", "check_against_measurements": {"summary": "Against 19 measured junctions on (001), the barrier for holes missed by 0.10 eV on average, which passed narrowly. Most were measured by only one laboratory each, 17 have pure silicon as one side, and only three differ in tin, by up to 10%. The four barriers for electrons all join silicon to alloys with at most 35% germanium, so those in germanium-rich or tin alloys are unchecked, as are junctions of germanium with its tin alloys, the (110) face and the gaps.", "properties": {"barrier for holes": {"bar": "met", "least_change_taken_as_resolved": "0.2 eV"}, "barrier for electrons": {"bar": "missed, with only four measured junctions against the six needed, though those were 0.05 eV off on average", "least_change_taken_as_resolved": "0.2 eV"}}}, "limits": "The atoms are at rest and the interfaces abrupt. Each layer is taken as coherent and uniform, whether or not it could be grown so. This method's gaps are mostly too small, by up to about 0.3 eV in cubic III–V compounds, 0.5 in cubic II–VI ones and 0.9 in ZnO, so it can close a narrow gap that is really open. Against the centre of the top levels in cells of 256 atoms, in r²SCAN without spin–orbit coupling, an alloy's valence edge was mostly within 0.04 eV, but up to 0.12 too low in alloys of very unlike anions, whose highest, partly localised level lay up to 0.18 above it. The small cell also mixes the valleys, so the conduction edge can lie 0.3 eV above the cell's lowest level, and is then uncertain by about 0.1.", "definition": "A barrier is the step in energy that a carrier meets in passing from the first layer into the second, as the mean of the superlattice's two interfaces. For electrons it is the second layer's conduction edge less the first's, and for holes the first layer's valence edge less the second's.", "barriers_eV": {"HSE06": {"electrons": -0.232, "holes": 0.38}, "HSE06 with spin–orbit coupling": {"electrons": -0.232, "holes": 0.407}}, "alignment_as_calculated": "of type II, with electrons in the second layer and holes in the first, whose edges lie 0.46 eV apart", "first_layer": {"material": "Ge", "cell": "four atoms", "unstrained_a_by_Vegards_law_A": 5.65, "mean_strain_in_plane_percent": -1.43, "strain_along_growth_axis_percent": 1.1, "mean_tensile_stress_in_plane_GPa": -2.2, "mean_bond_lengths_A": {"Ge–Ge": 2.432}, "band_gap_eV": {"HSE06": 0.791, "HSE06 with spin–orbit coupling": 0.694}, "HSE06_valleys_above_conduction_edge_eV": {"L": [-0.0, -0.0, -0.0, -0.0], "Δ": [0.08, 0.08, 0.33], "Γ": [0.22], "X": [0.29, 0.29, 0.51]}, "r2SCAN_splitting_of_top_two_valence_bands_eV": 0.104, "structure_before_relaxing": {"cell_A": [[3.938, 0.0, 0.0], [0.0, 3.938, 0.0], [0.0, 0.0, 5.727]], "symbols": ["Ge", "Ge", "Ge", "Ge"], "positions_A": [[0.0, 0.0, 0.716], [1.969, 0.0, 2.148], [1.969, 1.969, 3.58], [0.0, 1.969, 5.011]]}, "structure_after_relaxing": {"cell_A": [[3.938, 0.0, 0.0], [0.0, 3.938, 0.0], [0.0, 0.0, 5.712]], "symbols": ["Ge", "Ge", "Ge", "Ge"], "positions_A": [[-0.0, 0.0, 0.714], [1.969, -0.0, 2.142], [1.969, 1.969, 3.57], [-0.0, 1.969, 4.998]]}}, "second_layer": {"material": "Si0.59375Ge0.3125Sn0.09375", "cell": "one special quasirandom structure of 32 atoms", "unstrained_a_by_Vegards_law_A": 5.603, "mean_strain_in_plane_percent": -0.61, "strain_along_growth_axis_percent": 0.32, "mean_tensile_stress_in_plane_GPa": -0.8, "mean_bond_lengths_A": {"Ge–Ge": 2.444, "Ge–Sn": 2.573, "Si–Ge": 2.407, "Si–Si": 2.361, "Si–Sn": 2.531}, "band_gap_eV": {"HSE06": 0.939, "HSE06 with spin–orbit coupling": 0.869}, "HSE06_valleys_above_conduction_edge_eV": {"Δ": [0.0, 0.0, 0.02], "X": [0.09, 0.11, 0.09], "L": [0.47, 0.48, 0.44, 0.5], "Γ": [1.47]}, "splitting_of_top_two_valence_bands_from_its_parents_under_this_strain_eV": 0.049, "small_cells_own_highest_level_above_the_valence_edge_eV": 0.013, "structure_before_relaxing": {"cell_A": [[7.876, 0.0, 0.0], [0.0, 7.876, 0.0], [0.0, 0.0, 11.27]], "symbols": ["Si", "Si", "Ge", "Si", "Si", "Si", "Ge", "Si", "Si", "Ge", "Si", "Si", "Si", "Ge", "Ge", "Sn", "Sn", "Si", "Si", "Si", "Si", "Si", "Ge", "Ge", "Si", "Ge", "Si", "Ge", "Si", "Sn", "Si", "Ge"], "positions_A": [[0.0, 0.0, 0.704], [1.969, 0.0, 2.113], [1.969, 1.969, 3.522], [0.0, 1.969, 4.931], [0.0, 0.0, 6.34], [1.969, 0.0, 7.748], [1.969, 1.969, 9.157], [0.0, 1.969, 10.566], [0.0, 3.938, 0.704], [1.969, 3.938, 2.113], [1.969, 5.907, 3.522], [0.0, 5.907, 4.931], [0.0, 3.938, 6.34], [1.969, 3.938, 7.748], [1.969, 5.907, 9.157], [0.0, 5.907, 10.566], [3.938, 0.0, 0.704], [5.907, 0.0, 2.113], [5.907, 1.969, 3.522], [3.938, 1.969, 4.931], [3.938, 0.0, 6.34], [5.907, 0.0, 7.748], [5.907, 1.969, 9.157], [3.938, 1.969, 10.566], [3.938, 3.938, 0.704], [5.907, 3.938, 2.113], [5.907, 5.907, 3.522], [3.938, 5.907, 4.931], [3.938, 3.938, 6.34], [5.907, 3.938, 7.748], [5.907, 5.907, 9.157], [3.938, 5.907, 10.566]]}, "structure_after_relaxing": {"cell_A": [[7.876, 0.0, 0.0], [0.0, 7.876, 0.0], [0.0, 0.0, 11.241]], "symbols": ["Si", "Si", "Ge", "Si", "Si", "Si", "Ge", "Si", "Si", "Ge", "Si", "Si", "Si", "Ge", "Ge", "Sn", "Sn", "Si", "Si", "Si", "Si", "Si", "Ge", "Ge", "Si", "Ge", "Si", "Ge", "Si", "Sn", "Si", "Ge"], "positions_A": [[0.005, 0.109, 0.851], [1.861, -0.008, 2.228], [1.967, 1.942, 3.569], [-0.012, 1.961, 4.936], [-0.006, -0.004, 6.313], [1.976, 0.022, 7.65], [1.92, 1.95, 9.108], [0.016, 1.938, 10.619], [-0.005, 3.83, 0.765], [1.979, 3.943, 2.119], [1.919, 5.929, 3.521], [0.014, 5.914, 4.912], [0.082, 3.941, 6.18], [1.96, 3.907, 7.617], [2.028, 5.916, 8.989], [-0.011, 5.938, 10.577], [3.931, -0.012, 0.791], [6.012, 0.022, 2.26], [5.912, 1.96, 3.59], [3.952, 1.944, 4.91], [3.943, 0.045, 6.318], [5.897, 0.007, 7.685], [5.96, 1.872, 9.194], [3.922, 2.045, 10.506], [3.947, 3.944, 0.697], [5.901, 3.915, 2.147], [5.955, 5.915, 3.543], [3.923, 5.94, 4.885], [3.861, 3.902, 6.185], [5.921, 3.939, 7.657], [5.835, 6.016, 9.074], [3.945, 5.827, 10.467]]}}, "superlattice_before_relaxing": {"cell_A": [[7.876, 0.0, 0.0], [0.0, 7.876, 0.0], [0.0, 0.0, 33.999]], "symbols": ["Ge", "Ge", "Ge", "Ge", "Ge", "Ge", "Ge", "Ge", "Ge", "Ge", "Ge", "Ge", "Ge", "Ge", "Ge", "Ge", "Ge", "Ge", "Ge", "Ge", "Ge", "Ge", "Ge", "Ge", "Ge", "Ge", "Ge", "Ge", "Ge", "Ge", "Ge", "Ge", "Ge", "Ge", "Ge", "Ge", "Ge", "Ge", "Ge", "Ge", "Ge", "Ge", "Ge", "Ge", "Ge", "Ge", "Ge", "Ge", "Si", "Si", "Ge", "Si", "Si", "Si", "Ge", "Si", "Si", "Ge", "Si", "Si", "Si", "Ge", "Ge", "Sn", "Sn", "Si", "Si", "Si", "Si", "Si", "Ge", "Ge", "Si", "Ge", "Si", "Ge", "Si", "Sn", "Si", "Ge", "Si", "Si", "Ge", "Si", "Si", "Ge", "Si", "Si", "Sn", "Si", "Si", "Si", "Si", "Ge", "Si", "Ge"], "positions_A": [[0.0, 0.0, 0.714], [1.969, 0.0, 2.142], [1.969, 1.969, 3.57], [0.0, 1.969, 4.998], [0.0, 0.0, 6.426], [1.969, 0.0, 7.854], [1.969, 1.969, 9.282], [0.0, 1.969, 10.71], [0.0, 0.0, 12.138], [1.969, 0.0, 13.567], [1.969, 1.969, 14.995], [0.0, 1.969, 16.423], [0.0, 3.938, 0.714], [1.969, 3.938, 2.142], [1.969, 5.907, 3.57], [0.0, 5.907, 4.998], [0.0, 3.938, 6.426], [1.969, 3.938, 7.854], [1.969, 5.907, 9.282], [0.0, 5.907, 10.71], [0.0, 3.938, 12.138], [1.969, 3.938, 13.567], [1.969, 5.907, 14.995], [0.0, 5.907, 16.423], [3.938, 0.0, 0.714], [5.907, 0.0, 2.142], [5.907, 1.969, 3.57], [3.938, 1.969, 4.998], [3.938, 0.0, 6.426], [5.907, 0.0, 7.854], [5.907, 1.969, 9.282], [3.938, 1.969, 10.71], [3.938, 0.0, 12.138], [5.907, 0.0, 13.567], [5.907, 1.969, 14.995], [3.938, 1.969, 16.423], [3.938, 3.938, 0.714], [5.907, 3.938, 2.142], [5.907, 5.907, 3.57], [3.938, 5.907, 4.998], [3.938, 3.938, 6.426], [5.907, 3.938, 7.854], [5.907, 5.907, 9.282], [3.938, 5.907, 10.71], [3.938, 3.938, 12.138], [5.907, 3.938, 13.567], [5.907, 5.907, 14.995], [3.938, 5.907, 16.423], [0.005, 0.109, 17.988], [1.861, 7.868, 19.365], [1.967, 1.942, 20.705], [7.864, 1.961, 22.073], [7.869, 7.872, 23.449], [1.976, 0.022, 24.787], [1.92, 1.95, 26.245], [0.016, 1.938, 27.755], [7.871, 3.83, 17.901], [1.979, 3.943, 19.256], [1.919, 5.929, 20.658], [0.014, 5.914, 22.049], [0.082, 3.941, 23.317], [1.96, 3.907, 24.754], [2.028, 5.916, 26.126], [7.865, 5.938, 27.714], [3.931, 7.863, 17.928], [6.012, 0.022, 19.396], [5.912, 1.96, 20.727], [3.952, 1.944, 22.047], [3.943, 0.045, 23.454], [5.897, 0.007, 24.822], [5.96, 1.872, 26.33], [3.922, 2.045, 27.643], [3.947, 3.944, 17.833], [5.901, 3.915, 19.284], [5.955, 5.915, 20.68], [3.923, 5.94, 22.021], [3.861, 3.902, 23.322], [5.921, 3.939, 24.794], [5.835, 6.016, 26.211], [3.945, 5.827, 27.603], [0.005, 0.109, 29.229], [1.861, 7.868, 30.606], [1.967, 1.942, 31.947], [7.864, 1.961, 33.315], [7.871, 3.83, 29.143], [1.979, 3.943, 30.497], [1.919, 5.929, 31.9], [0.014, 5.914, 33.29], [3.931, 7.863, 29.169], [6.012, 0.022, 30.638], [5.912, 1.96, 31.968], [3.952, 1.944, 33.288], [3.947, 3.944, 29.075], [5.901, 3.915, 30.525], [5.955, 5.915, 31.921], [3.923, 5.94, 33.263]]}, "superlattice_after_relaxing": {"cell_A": [[7.876, 0.0, 0.0], [0.0, 7.876, 0.0], [0.0, 0.0, 33.999]], "symbols": ["Ge", "Ge", "Ge", "Ge", "Ge", "Ge", "Ge", "Ge", "Ge", "Ge", "Ge", "Ge", "Ge", "Ge", "Ge", "Ge", "Ge", "Ge", "Ge", "Ge", "Ge", "Ge", "Ge", "Ge", "Ge", "Ge", "Ge", "Ge", "Ge", "Ge", "Ge", "Ge", "Ge", "Ge", "Ge", "Ge", "Ge", "Ge", "Ge", "Ge", "Ge", "Ge", "Ge", "Ge", "Ge", "Ge", "Ge", "Ge", "Si", "Si", "Ge", "Si", "Si", "Si", "Ge", "Si", "Si", "Ge", "Si", "Si", "Si", "Ge", "Ge", "Sn", "Sn", "Si", "Si", "Si", "Si", "Si", "Ge", "Ge", "Si", "Ge", "Si", "Ge", "Si", "Sn", "Si", "Ge", "Si", "Si", "Ge", "Si", "Si", "Ge", "Si", "Si", "Sn", "Si", "Si", "Si", "Si", "Ge", "Si", "Ge"], "positions_A": [[-0.005, -0.005, 0.651], [1.96, 0.001, 2.105], [1.966, 1.967, 3.548], [0.001, 1.97, 4.989], [0.002, 0.001, 6.425], [1.975, -0.0, 7.852], [1.976, 1.962, 9.288], [0.002, 1.952, 10.71], [0.002, -0.001, 12.172], [1.967, -0.002, 13.621], [1.943, 1.988, 15.035], [-0.006, 1.967, 16.519], [-0.01, 3.945, 0.711], [1.975, 3.94, 2.121], [1.97, 5.911, 3.548], [0.005, 5.907, 4.991], [0.002, 3.938, 6.426], [1.973, 3.936, 7.859], [1.976, 5.911, 9.289], [0.001, 5.92, 10.712], [0.003, 3.934, 12.108], [1.933, 3.936, 13.576], [1.942, 5.884, 15.034], [-0.014, 5.905, 16.512], [3.945, 0.013, 0.688], [5.917, -0.006, 2.118], [5.91, 1.966, 3.552], [3.937, 1.965, 4.98], [3.937, 0.002, 6.417], [5.901, -0.001, 7.851], [5.901, 1.963, 9.29], [3.936, 1.966, 10.736], [3.936, -0.001, 12.177], [5.908, 0.001, 13.612], [5.931, 1.992, 15.025], [3.942, 2.081, 16.413], [3.948, 3.932, 0.686], [5.902, 3.947, 2.14], [5.908, 5.913, 3.565], [3.934, 5.911, 4.988], [3.937, 3.936, 6.417], [5.904, 3.937, 7.858], [5.9, 5.911, 9.29], [3.937, 5.906, 10.737], [3.934, 3.935, 12.174], [5.942, 3.932, 13.561], [5.933, 5.88, 15.01], [3.949, 5.79, 16.399], [-0.018, -0.006, 17.913], [1.849, 7.847, 19.307], [1.939, 1.925, 20.668], [7.863, 1.954, 22.071], [7.869, 7.873, 23.452], [1.978, 0.026, 24.78], [1.921, 1.948, 26.241], [0.021, 1.932, 27.753], [7.869, 3.939, 17.889], [1.961, 3.962, 19.268], [1.923, 5.944, 20.66], [0.017, 5.921, 22.051], [0.084, 3.94, 23.311], [1.964, 3.903, 24.745], [2.031, 5.918, 26.116], [7.869, 5.946, 27.712], [3.957, 7.866, 17.906], [6.028, -0.002, 19.382], [5.935, 1.953, 20.701], [3.948, 1.934, 22.002], [3.942, 0.054, 23.444], [5.894, 0.01, 24.816], [5.959, 1.866, 26.332], [3.919, 2.037, 27.645], [3.944, 3.942, 17.886], [5.914, 3.938, 19.295], [5.95, 5.92, 20.699], [3.919, 5.944, 22.029], [3.86, 3.889, 23.302], [5.917, 3.936, 24.79], [5.832, 6.021, 26.208], [3.942, 5.838, 27.604], [0.019, 0.114, 29.246], [1.857, 7.877, 30.663], [1.972, 1.988, 31.981], [7.848, 2.004, 33.32], [7.871, 3.828, 29.127], [1.98, 3.946, 30.476], [1.913, 5.895, 31.915], [-0.005, 5.873, 33.291], [3.917, 7.865, 29.194], [6.016, 0.029, 30.642], [5.909, 1.975, 31.968], [3.969, 1.973, 33.316], [3.947, 3.945, 29.059], [5.9, 3.913, 30.503], [5.963, 5.906, 31.898], [3.943, 5.911, 33.234]]}, "run_times": ["r²SCAN+rVV10 relaxation of a strained layer in VASP, 2 runs (4 to 32 atoms): 110 to 1,637 s each on 16 vCPUs (AMD EPYC, Intel Xeon).", "r²SCAN and HSE06 levels of a strained layer in VASP, 2 runs (4 to 32 atoms): 142 to 2,128 s each on 16 vCPUs (AMD EPYC).", "r²SCAN levels of a strained layer, without and with spin–orbit coupling, in VASP, 2 runs (4 to 32 atoms): 43 to 516 s each on 16 vCPUs (AMD EPYC, Intel Xeon).", "r²SCAN relaxation of the superlattice in VASP (96 atoms): 1,508 s on 60 vCPUs (AMD EPYC)."]}